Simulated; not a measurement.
{"formula": "La2CuPtO6", "space_group": "P2_1/c", "property": "band gap and magnetic moments under pressure", "method": {"name": "r²SCAN, from cells of slightly less and more volume with the shape and atoms relaxed, at 0 K", "program": "dft", "known_error": "In our tests of r²SCAN on nine mostly stiff crystals without moments, the gap's dE/d ln V was on average 1.0 eV from the measured one and its dE/dP 7 meV per GPa, though a soft crystal's error per GPa can be many times that, and those tests say nothing of a magnet's slopes."}, "notes": ["The slopes leave out spin–orbit coupling, which can change them.", "The remaining notes are on the crystal's structure and ground state.", "r²SCAN binds monovalent Cu in oxides too weakly against divalent Cu and the metal, by about 0.1 eV for each Cu atom in our test against measurement. So it makes Cu₂O unstable against CuO and Cu, though the real one is stable.", "r²SCAN can choose the wrong magnetic order, or give one to a crystal that really has none."], "caution": "Some of these results are doubtful; see the notes after them.", "structure": {"cell": {"a": 5.624, "b": 5.861, "c": 9.457, "beta": 125.99}, "sites": [["La", "4e", 0.2634, 0.0595, 0.7499], ["Cu", "2a", 0, 0, 0], ["Pt", "2d", 0.5, 0, 0.5], ["O", "4e", 0.1533, 0.0263, 0.2449], ["O", "4e", 0.2514, 0.6966, 0.0449], ["O", "4e", 0.3532, 0.2108, 0.046]], "relaxed_in": "r²SCAN", "starting_structure": "a calculated one from the Alexandria database"}, "values": {"gap_slope_with_pressure_meV_per_GPa": -24.6, "gap_slope_with_log_volume_eV": 3.82, "least_direct_gap_slope_with_log_volume_eV": 0.27, "log_moment_slope_with_log_volume": 0.09, "hydrostatic_bulk_modulus_GPa": 156}, "ground_state": {"method": "r²SCAN", "program": "dft", "energy_above_hull_meV_per_atom": 8, "band_gap_eV": 0.37, "band_gap_with_spin_orbit_eV": 0.39, "magnetic_order": "ferromagnetic"}, "notes_on_the_results": {"notes": ["With 1% less and more volume (steps of 0.01 in ln V), and the shape and atoms relaxed, in the same magnetic order, the pressure changes by +1.59 and −1.52 GPa, which is a bulk modulus of 156 GPa. Each 1% of volume changes a by 0.20%, b by 0.62% and c by 0.20%, and the angles too.", "The r²SCAN gap changes by −40 meV when squeezed and by +37 meV when stretched, so dE/d ln V is 3.82 eV and dE/dP is −24.6 meV per GPa.", "The least direct gap changes by −4 meV when squeezed and by +2 meV when stretched, so its dE/d ln V is 0.27 eV and its dE/dP is −1.8 meV per GPa.", "The integral of the spin density's size, which is 0.11 μB per atom, changes by −0.09% when squeezed and by +0.10% when stretched, so d ln m/d ln V is 0.09. The net moment doesn't change.", "In this method a strain lowers the structure's energy, so it is mechanically unstable, and these results are for it with its symmetry kept.", "A slope of under 1 eV in the volume is within the method's error, so even its sign is unsure.", "The remaining notes are on the crystal's structure and ground state.", "The crystal lies 8 meV per atom above another structure of this formula, one built by analogy with a form of La₂CuSnO₆, in space group P2_1/m.", "Without a U, the gap in r²SCAN of a compound with moments on an open d shell can be several times too narrow."]}, "run_times": {"this_property": ["r²SCAN relaxation in a fixed cell, 7 runs (20 atoms, 150 k-points, spin-polarised): from 23 s (1 step) to 63 s (5 steps) on 16 vCPUs (AMD EPYC), summing to 4.8 min.", "r²SCAN single point with band energies, 3 runs (20 atoms, 150 k-points, spin-polarised): from 25 s to 33 s (both of those: bands at 60 k-points) on 16 vCPUs (AMD EPYC), summing to 90 s.", "Together these used 1.7 vCPU-hours."]}}